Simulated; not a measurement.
{"formula": "HfCoSb", "space_group": "F-43m", "property": "relaxed structure and ground state", "method": {"name": "vdW-DF-cx", "program": "VASP 6.6.1", "in_general": "The crystal is relaxed with density functional theory in VASP, a plane-wave PAW code, using vdW-DF-cx, a nonlocal van der Waals functional, with spin. DFT starts from a learned potential's guess (PET-MAD or PET-OMat) where that lies near the starting structure, and from the starting structure too where the guess goes far. A few collinear magnetic orders are tried wherever a moment survives, and the relaxation keeps the starting symmetry unless such an order lowers it. All this is at 0 K, for perfectly ordered crystals, without zero-point energy, spin–orbit coupling or a Hubbard U. VASP gives the energies, forces and stresses, and our own optimiser moves the atoms and the cell, with the stress corrected for the finite cutoff."}, "structure": {"cell": {"a": 5.999}, "sites": [["Hf", "4a", 0, 0, 0], ["Co", "4c", 0.25, 0.25, 0.25], ["Sb", "4b", 0.5, 0.5, 0.5]], "relaxed_in": "vdW-DF-cx", "starting_structure": "a calculated one from the Open Quantum Materials Database", "before_relaxation": {"space_group": "F-43m", "cell": {"a": 6.026}, "sites": [["Hf", "4a", 0, 0, 0], ["Co", "4c", 0.25, 0.25, 0.25], ["Sb", "4b", 0.5, 0.5, 0.5]]}}, "values": {"volume_Å3_per_atom": 17.99, "density_g_per_cm3": 11.05, "formation_energy_eV_per_atom": -0.725, "band_gap_eV": 1.14, "least_direct_gap_eV": 1.9, "magnetic_order": "none"}, "notes_on_the_results": {"notes": ["Relaxed HfCoSb: space group F-43m, 3 atoms in the primitive cell, 17.99 Å³ per atom, 11.05 g/cm³", "Neighbours: Hf has 4 Co at 2.60 Å and 6 Sb at 3.00 Å. Co has 4 Hf at 2.60 Å and 4 Sb at 2.60 Å. Sb has 4 Co at 2.60 Å and 6 Hf at 3.00 Å.", "Formation energy: −0.725 eV per atom, from hcp Hf (space group P6_3/mmc), ferromagnetic hcp Co (space group P6_3/mmc) and rhombohedral Sb (space group R-3m).", "Magnetism: no moments survive from a start with parallel spins.", "Band gap (vdW-DF-cx): 1.14 eV, indirect, from L to X. The least direct gap is 1.90 eV, at a point near k = (0.99, 0.12, 0). Here k is in the reciprocal axes of the conventional cell."]}, "run_times": {"this_calculation": ["The learned potential PET-OMat, first guess at the structure, which DFT may not use (3 atoms): 12 s on 4 vCPUs (AMD EPYC).", "VASP, vdW-DF-cx single point, 2 runs (3 atoms): 21 s (5×5×5 k-mesh, spin-polarised, light settings) and 21 s (7×7×7 k-mesh) on 16 vCPUs (AMD EPYC).", "The learned potential PET-OMat, finite-difference Hessian to precondition DFT's relaxation (3 atoms): 11 s on 4 vCPUs (AMD EPYC).", "VASP, vdW-DF-cx relaxation (3 atoms, 5×5×5 k-mesh, 3 steps): 39 s on 16 vCPUs (AMD EPYC).", "VASP, vdW-DF-cx single point with band energies (3 atoms, 6×6×6 k-mesh, bands at 136 k-points): 66 s on 16 vCPUs (AMD EPYC).", "Together these used 41 vCPU-minutes."]}}